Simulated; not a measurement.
{"formula": "Ca3La5Se8", "space_group": "R-3m", "property": "orbital make-up of the electronic states", "method": {"name": "r²SCAN+rVV10, with Löwdin's projections of the states", "program": "our DFT code", "known_error": "In our tests on 61 crystals, our DFT code and VASP agreed within 0.05 eV on a centre and 1 point on a share nine times in ten, but another choice of orbitals often changes a share by 10 to 60% of itself, and typically moves a centre by 0.1 eV, or by 0.3 for an early metal's d and 0.7 for a metal's p."}, "notes": ["Our DFT code projects the states on free atoms' orbitals, made orthogonal by Löwdin's method, and our own script averages over energy, so counts and shares are approximate.", "A shell's centre is the mean energy of the middle 80% of its filled states, over all its element's atoms, and its marks are the means around their 10% and 90% points. Its count includes its share of the bonds, so a formally empty shell has one too.", "Energies are from the Fermi level, and states are counted down to −12 eV, or −17 for La 5d and Se 4p. A shell may have gaps between its marks, so its centre is a mean and needn't be a level. Weight in a distant band can pull a mark far out, and the centre too.", "Densities of states are of both spins, and are converged to about 5%, except beside narrow peaks and in dips. Those at the Fermi level are averaged over about 0.1 eV, so beside a steep edge they take in its tail.", "The rest of the states lies in shells that aren't named, such as most elements' outer s, or in no orbital, as between the atoms. Most metals' empty p shells aren't projected on, so their neighbours' counts and shares take in part of that weight.", "The empty d shell of Ca is projected on for the shares, and not for the counts.", "The d shells of Ca and La are wide enough to take in part of the neighbours' states, so their weight in the filled states and at the Fermi level can be too high.", "The f shell of La is empty in the free atom, so its count is mixed in from other states, and its weight in the filled states and at the Fermi level depends much on the projection.", "These states are calculated without spin–orbit coupling, which would split Se 4p."], "structure": {"cell": {"a": 8.467, "c": 21.058}, "sites": [["Ca", "9d", 0.5, 0, 0.5], ["La", "3a", 0, 0, 0], ["La", "3b", 0, 0, 0.5], ["La", "9e", 0.5, 0, 0], ["Se", "6c", 0, 0, 0.2457], ["Se", "18h", 0.1634, 0.8366, 0.0866]], "relaxed_in": "r²SCAN+rVV10", "starting_structure": "a calculated one from the Alexandria database"}, "values": {"filled_shells": {"La 5d": {"electrons_per_atom": 2.2, "centre_eV": null, "lower_mark_eV": null, "upper_mark_eV": -0.2}, "La 4f": {"electrons_per_atom": 0.2, "centre_eV": -2.66, "lower_mark_eV": -4.7, "upper_mark_eV": -0.1}, "Se 4p": {"electrons_per_atom": 4.8, "centre_eV": -4.34, "lower_mark_eV": -5.3, "upper_mark_eV": -3.6}}, "states_at_the_fermi_level_per_eV_per_atom": 0.39, "mean_states_per_eV_per_atom_in_ranges_from_the_fermi_level": {"−1.5 to 0 eV": 0.21, "−0.3 to 0 eV": 0.4, "0 to 0.3 eV": 0.46, "0 to 1.5 eV": 1.38}, "shares_at_the_fermi_level_percent": {"La 5d": 66, "La 4f": 12, "Ca 3d": 9, "Se 4p": 7, "the rest": 5}, "states_at_the_fermi_level_per_eV_per_atom_of_its_element": {"Ca 3d": 0.19, "La 5d": 0.82, "La 4f": 0.15, "Se 4p": 0.056}}, "ground_state": {"method": "r²SCAN+rVV10", "program": "our DFT code", "energy_above_hull_meV_per_atom": 44, "magnetic_order": "none"}, "notes_on_the_results": {"notes": ["Part of La 5d lies far down, among the s bands, which pull its lower mark down to −9.9 eV, and can pull its centre too, which comes out at −3.36 eV, so neither is given as a value.", "Within 1.5 eV of the Fermi level the density of states, per eV and atom and averaged over about 0.1 eV, is highest (5.19) at the upper end of that range. Unaveraged, it is under 0.002, as in a gap or a very light band, from about −3.06 to −1.36 eV."]}, "run_times": {"this_property": ["Our DFT code, r²SCAN+rVV10 single point with density of states, 2 runs (16 atoms, 5×5×5 k-mesh, 10×10×10 k-mesh for the density of states): 87 s to 2.2 min each on 16 vCPUs (Intel Xeon).", "Of these, the runs added for the analysis of the shells (methods run: r²SCAN+rVV10) used 36 vCPU-minutes.", "Of these, the runs added for the analysis of the Fermi level (methods run: r²SCAN+rVV10) used 23 vCPU-minutes.", "A calculation may also rest on runs that weren't added for it."]}}